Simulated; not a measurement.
{"formula": "InGa7O12", "space_group": "P-1", "property": "surface energy and band edges", "of": {"face": "(0 1 -1)", "termination": "4 Ga, with O at 0.46 Å beneath it as cut"}, "method": {"name": "r²SCAN on a slab, with HSE06 for the band edges that are marked so", "program": "dft", "known_error": "In our tests on ten faces, ionisation energies were on average 0.4 eV off in HSE06 and 0.8 in r²SCAN, and up to 1.1 and 1.7 too low (MgO), and seven faces' affinities 0.3 and 0.4 eV off on average, and up to 0.9 and 1.2; the surface energy is untested."}, "notes": ["The band edges are the crystal's own, and leave out the face's states in the gap.", "The cut breaks 8.7 Ga–O (1.86 to 1.87 Å) bonds per nm², for the two new faces together.", "The slab is bare and stoichiometric. A learned potential (PET-OMat) chose its cut and starting positions, from which r²SCAN relaxed it, with its middle held. A reconstruction may have been missed.", "The remaining notes are on the crystal's structure and ground state.", "The gap in r²SCAN is typically 20 to 30% too narrow, by our tests."], "values": {"surface_energy_J_per_m2": 1.06, "ionisation_energy_eV": 8.23, "electron_affinity_eV": 5.44, "ionisation_energy_hse06_eV": 9.1, "electron_affinity_hse06_eV": 5.16, "gap_at_face_eV": 2.46, "filled_surface_states_above_valence_top_eV": 0.34, "tensile_surface_stress_averaged_over_directions_N_per_m": -2.5, "outer_atoms_move_out_from_slab_middle_A": {"Ga": -0.64}}, "structure": {"cell": {"a": 7.648, "b": 7.747, "c": 8.508, "alpha": 72.23, "beta": 75.52, "gamma": 67.08}, "sites": [["In", "2i", 0.0227, 0.2895, 0.2882], ["Ga", "2i", 0.0923, 0.0959, 0.7071], ["Ga", "2i", 0.1645, 0.6662, 0.0469], ["Ga", "2i", 0.2274, 0.4593, 0.4589], ["Ga", "2i", 0.2801, 0.0402, 0.0355], ["Ga", "2i", 0.3498, 0.8414, 0.4509], ["Ga", "2i", 0.4175, 0.4071, 0.7948], ["Ga", "2i", 0.4774, 0.2107, 0.2099], ["O", "2i", 0.0352, 0.3173, 0.536], ["O", "2i", 0.0561, 0.2724, 0.0384], ["O", "2i", 0.1259, 0.8711, 0.1334], ["O", "2i", 0.1369, 0.8988, 0.6093], ["O", "2i", 0.2163, 0.4606, 0.6877], ["O", "2i", 0.2259, 0.4456, 0.2201], ["O", "2i", 0.3023, 0.0197, 0.8104], ["O", "2i", 0.3021, 0.0537, 0.2687], ["O", "2i", 0.3708, 0.6182, 0.8786], ["O", "2i", 0.3724, 0.6361, 0.3702], ["O", "2i", 0.4452, 0.2248, 0.4411], ["O", "2i", 0.4649, 0.1912, 0.973]], "relaxed_in": "r²SCAN", "starting_structure": "an ordered model of a disordered alloy, made by putting other elements into a structure from the Materials Project or the Crystallography Open Database and relaxing it with the learned potential PET-OMat", "slab": {"atoms": 200, "thickness_A": 23.6, "surface_cell": {"a": 7.65, "b": 12.35, "gamma": 78.3}}}, "ground_state": {"method": "r²SCAN", "program": "dft", "energy_above_hull_meV_per_atom": 7, "magnetic_order": "none"}, "notes_on_the_results": {"notes": ["Relaxing forms new Ga–O bonds of 2.02 Å in place of severed ones."]}, "run_times": {"this_property": ["The learned potential PET-OMat, first guess at the structure, which DFT may not use (40 atoms): 14 s on 4 vCPUs (AMD EPYC).", "The learned potential PET-OMat, screening and relaxations of candidate slabs, 4 runs: from 1.7 min (at most 128 atoms, 1 face) to 9.0 min (at most 128 atoms, 12 faces) on 16 vCPUs (Intel Xeon), summing to 19 min.", "r²SCAN relaxation in a fixed cell, 6 runs (cell with vacuum): from 24 s (80 atoms, 4 k-points, 4 steps) to 2.4 min (200 atoms, 6 k-points, 5 steps) on 16 vCPUs (AMD EPYC), summing to 6.1 min.", "r²SCAN single point, 12 runs: from 9 s (40 atoms, 36 k-points) to 1.8 min (200 atoms, 6 k-points, cell with vacuum) on 16 vCPUs, summing to 6.7 min.", "r²SCAN single point with band energies, 4 runs: from 9 s (40 atoms, 3×3×3 k-mesh, bands at 1 k-point) to 3.3 min (200 atoms, 6 k-points, bands at 17 k-points, cell with vacuum) on 16 vCPUs (AMD EPYC), summing to 6.5 min.", "HSE06 single point (40 atoms, 3×3×3 k-mesh): 29 s on 32 vCPUs (AMD EPYC).", "HSE06 single point, 3 runs (cell with vacuum): from 20 min (80 atoms, 4 k-points) to 63 min (120 atoms, 2 k-points) on 32 vCPUs (AMD EPYC), summing to 1.7 h.", "Together these used 66 vCPU-hours.", "These runs were for 3 cuts of its faces together."]}}